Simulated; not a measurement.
{"series": "water at one passivated site (at H102, a dangling bond on Si, backed by two Si and one O) in a stack of HfO₂/SiO₂ on Si(001), by the passivant", "what_changes": "the passivant", "about": "These values are gathered from the members' own records, and the series may have further members that aren't given here. A pair of members is compared in the methods that have both. The methods disagree on it if two put it in opposite orders, each by more than any stated margin, and it's otherwise too close to tell if one is within that margin. Signs are counted likewise. A percentage is null where the mean size is within the margin. Agreement between methods doesn't show that they're right.", "quantities": [{"quantity": "the barrier from the start, in eV", "methods_and_checks": [{"for": ["Cl", "F"], "about": "Plane-wave PAW DFT, with waves that fade out about a cutoff of 510 eV and end at 561, the one k-point (¼, ¼, ¼) and 0.01 eV of Gaussian smearing. A learned potential proposed each route, and r²SCAN and HSE06 each relaxed its ends and its elastic band, unless a member's note says otherwise. The other hybrids are single points on HSE06's path, and the other functionals on r²SCAN's. Each member has its own lowest route, so the partner atoms can differ, as well as what the series changes. A route has a start and an end. Each is this route's own local minimum, with the reactants or the products side by side, and their lowest form can lie well under it. A site alone was relaxed once from the clean stack's structure, with no search for lower forms. Against 10 measured activation energies of H₂'s reaction with dangling bonds and of the H's loss, with zero-point terms, HSE06 was 0.35 eV off on average (16% of their size). That missed our marks, but beat predicting no change between like cases. The others' mean misses were: HISS 0.36 eV (17%), r²SCAN 0.39 eV (18%). At the Si and Ge of a channel, its barriers counted from H₂ in the gas were on average 0.33 eV too low (21%), and its energies to free an H atom 0.48 eV too high (18%). Some of the measured barriers count from H₂ dissolved in the oxide, which could move that first error by 0.1 eV (6%) either way. Those are all in Si, SiGe, SiC or SiO₂, and no other material's, passivant's or step's energy was checked."}, {"for": ["H"], "about": "Plane-wave PAW DFT, with waves that fade out about a cutoff of 510 eV and end at 561, the one k-point (¼, ¼, ¼) and 0.01 eV of Gaussian smearing. A learned potential proposed each route, and r²SCAN and HSE06 each relaxed its ends and its elastic band, unless a member's note says otherwise. The other hybrids are single points on HSE06's path, and the other functionals on r²SCAN's. Each member has its own lowest route, so the partner atoms can differ, as well as what the series changes. A route has a start and an end. Each is this route's own local minimum, with the reactants or the products side by side, and their lowest form can lie well under it. Against 10 measured activation energies of H₂'s reaction with dangling bonds and of the H's loss, with zero-point terms, HSE06 was 0.35 eV off on average (16% of their size). That missed our marks, but beat predicting no change between like cases. The others' mean misses were: HISS 0.36 eV (17%), r²SCAN 0.39 eV (18%). At the Si and Ge of a channel, its barriers counted from H₂ in the gas were on average 0.33 eV too low (21%), and its energies to free an H atom 0.48 eV too high (18%). Some of the measured barriers count from H₂ dissolved in the oxide, which could move that first error by 0.1 eV (6%) either way. Those are all in Si, SiGe, SiC or SiO₂, and no other material's, passivant's or step's energy was checked."}], "members": [{"member": "Cl", "note": "In HSE06 and r²SCAN the step between the relaxed ends differs from its name, as Si91–O291 is bonded at both ends.", "HSE06": 0.47, "HISS": 0.44, "r²SCAN": 0.48, "r²SCAN+rVV10": 0.49, "RPBE": 0.54}, {"member": "F", "HSE06": 1.27, "HISS": 1.37, "r²SCAN": 1.22, "r²SCAN+rVV10": 1.2, "RPBE": 1.08}, {"member": "H", "note": "In HSE06 the molecule starts bonded to Hf140, 1.46 eV under the separated parts, so the barrier from the start includes freeing it from there. In r²SCAN another route's end, with the products placed otherwise, lies 0.77 eV under this one's, so the barrier from there is that much higher. An H lies between its bonds at only one of HSE06's and r²SCAN's tops. So r²SCAN's zero-point terms may not suit the hybrids' barriers, and neither the hybrids' rates nor an isotope ratio is given.", "HSE06": 3.34, "HISS": 3.61, "r²SCAN": 3.27, "r²SCAN+rVV10": 3.24, "RPBE": 3.1}], "agreement": {"margin": 0.05, "all methods": {"on_each_member's_sign": {"agree": 3, "disagree": 0}, "on_each_pair's_order": {"agree": 3, "disagree": 0}}, "HISS against HSE06": {"on_each_member's_sign": {"agree": 3, "disagree": 0}, "on_each_pair's_order": {"agree": 3, "disagree": 0}, "mean_difference": 0.113, "mean_absolute_difference_as_percent_of_the_mean_size": 7.9, "mean_absolute_difference_in_changes_between_members_as_percent_of_their_mean_size": 10.5}, "r²SCAN against HSE06": {"on_each_member's_sign": {"agree": 3, "disagree": 0}, "on_each_pair's_order": {"agree": 3, "disagree": 0}, "mean_difference": -0.0367, "mean_absolute_difference_as_percent_of_the_mean_size": 2.6, "mean_absolute_difference_in_changes_between_members_as_percent_of_their_mean_size": 2.8}, "r²SCAN+rVV10 against HSE06": {"on_each_member's_sign": {"agree": 3, "disagree": 0}, "on_each_pair's_order": {"agree": 3, "disagree": 0}, "mean_difference": -0.05, "mean_absolute_difference_as_percent_of_the_mean_size": 3.7, "mean_absolute_difference_in_changes_between_members_as_percent_of_their_mean_size": 4.2}, "RPBE against HSE06": {"on_each_member's_sign": {"agree": 3, "disagree": 0}, "on_each_pair's_order": {"agree": 3, "disagree": 0}, "mean_difference": -0.12, "mean_absolute_difference_as_percent_of_the_mean_size": 9.8, "mean_absolute_difference_in_changes_between_members_as_percent_of_their_mean_size": 10.8}}}, {"quantity": "the reverse barrier, in eV", "methods_and_checks": [{"for": ["Cl", "F"], "about": "Plane-wave PAW DFT, with waves that fade out about a cutoff of 510 eV and end at 561, the one k-point (¼, ¼, ¼) and 0.01 eV of Gaussian smearing. A learned potential proposed each route, and r²SCAN and HSE06 each relaxed its ends and its elastic band, unless a member's note says otherwise. The other hybrids are single points on HSE06's path, and the other functionals on r²SCAN's. Each member has its own lowest route, so the partner atoms can differ, as well as what the series changes. A route has a start and an end. Each is this route's own local minimum, with the reactants or the products side by side, and their lowest form can lie well under it. A site alone was relaxed once from the clean stack's structure, with no search for lower forms. Against 10 measured activation energies of H₂'s reaction with dangling bonds and of the H's loss, with zero-point terms, HSE06 was 0.35 eV off on average (16% of their size). That missed our marks, but beat predicting no change between like cases. The others' mean misses were: HISS 0.36 eV (17%), r²SCAN 0.39 eV (18%). At the Si and Ge of a channel, its barriers counted from H₂ in the gas were on average 0.33 eV too low (21%), and its energies to free an H atom 0.48 eV too high (18%). Some of the measured barriers count from H₂ dissolved in the oxide, which could move that first error by 0.1 eV (6%) either way. Those are all in Si, SiGe, SiC or SiO₂, and no other material's, passivant's or step's energy was checked."}, {"for": ["H"], "about": "Plane-wave PAW DFT, with waves that fade out about a cutoff of 510 eV and end at 561, the one k-point (¼, ¼, ¼) and 0.01 eV of Gaussian smearing. A learned potential proposed each route, and r²SCAN and HSE06 each relaxed its ends and its elastic band, unless a member's note says otherwise. The other hybrids are single points on HSE06's path, and the other functionals on r²SCAN's. Each member has its own lowest route, so the partner atoms can differ, as well as what the series changes. A route has a start and an end. Each is this route's own local minimum, with the reactants or the products side by side, and their lowest form can lie well under it. Against 10 measured activation energies of H₂'s reaction with dangling bonds and of the H's loss, with zero-point terms, HSE06 was 0.35 eV off on average (16% of their size). That missed our marks, but beat predicting no change between like cases. The others' mean misses were: HISS 0.36 eV (17%), r²SCAN 0.39 eV (18%). At the Si and Ge of a channel, its barriers counted from H₂ in the gas were on average 0.33 eV too low (21%), and its energies to free an H atom 0.48 eV too high (18%). Some of the measured barriers count from H₂ dissolved in the oxide, which could move that first error by 0.1 eV (6%) either way. Those are all in Si, SiGe, SiC or SiO₂, and no other material's, passivant's or step's energy was checked."}], "members": [{"member": "Cl", "note": "In HSE06 and r²SCAN the step between the relaxed ends differs from its name, as Si91–O291 is bonded at both ends.", "HSE06": 3.14, "HISS": 3.19, "r²SCAN": 3.18, "r²SCAN+rVV10": 3.14, "RPBE": 3.55}, {"member": "F", "HSE06": 2.86, "HISS": 3.0, "r²SCAN": 2.76, "r²SCAN+rVV10": 2.72, "RPBE": 2.9}, {"member": "H", "note": "In HSE06 the molecule starts bonded to Hf140, 1.46 eV under the separated parts, so the barrier from the start includes freeing it from there. In r²SCAN another route's end, with the products placed otherwise, lies 0.77 eV under this one's, so the barrier from there is that much higher. An H lies between its bonds at only one of HSE06's and r²SCAN's tops. So r²SCAN's zero-point terms may not suit the hybrids' barriers, and neither the hybrids' rates nor an isotope ratio is given.", "HSE06": 1.48, "HISS": 1.69, "r²SCAN": 1.44, "r²SCAN+rVV10": 1.4, "RPBE": 1.23}], "agreement": {"margin": 0.05, "all methods": {"on_each_member's_sign": {"agree": 3, "disagree": 0}, "on_each_pair's_order": {"agree": 3, "disagree": 0}}, "HISS against HSE06": {"on_each_member's_sign": {"agree": 3, "disagree": 0}, "on_each_pair's_order": {"agree": 3, "disagree": 0}, "mean_difference": 0.133, "mean_absolute_difference_as_percent_of_the_mean_size": 5.3, "mean_absolute_difference_in_changes_between_members_as_percent_of_their_mean_size": 9.6}, "r²SCAN against HSE06": {"on_each_member's_sign": {"agree": 3, "disagree": 0}, "on_each_pair's_order": {"agree": 3, "disagree": 0}, "mean_difference": -0.0333, "mean_absolute_difference_as_percent_of_the_mean_size": 2.4, "mean_absolute_difference_in_changes_between_members_as_percent_of_their_mean_size": 8.4}, "r²SCAN+rVV10 against HSE06": {"on_each_member's_sign": {"agree": 3, "disagree": 0}, "on_each_pair's_order": {"agree": 3, "disagree": 0}, "mean_difference": -0.0733, "mean_absolute_difference_as_percent_of_the_mean_size": 2.9, "mean_absolute_difference_in_changes_between_members_as_percent_of_their_mean_size": 8.4}, "RPBE against HSE06": {"on_each_member's_sign": {"agree": 3, "disagree": 0}, "on_each_pair's_order": {"agree": 3, "disagree": 0}, "mean_difference": 0.0667, "mean_absolute_difference_as_percent_of_the_mean_size": 9.4, "mean_absolute_difference_in_changes_between_members_as_percent_of_their_mean_size": 39.8}}}, {"quantity": "the reaction energy, in eV", "methods_and_checks": [{"for": ["Cl", "F"], "about": "Plane-wave PAW DFT, with waves that fade out about a cutoff of 510 eV and end at 561, the one k-point (¼, ¼, ¼) and 0.01 eV of Gaussian smearing. A learned potential proposed each route, and r²SCAN and HSE06 each relaxed its ends and its elastic band, unless a member's note says otherwise. The other hybrids are single points on HSE06's path, and the other functionals on r²SCAN's. Each member has its own lowest route, so the partner atoms can differ, as well as what the series changes. A route has a start and an end. Each is this route's own local minimum, with the reactants or the products side by side, and their lowest form can lie well under it. A site alone was relaxed once from the clean stack's structure, with no search for lower forms. Against 10 measured activation energies of H₂'s reaction with dangling bonds and of the H's loss, with zero-point terms, HSE06 was 0.35 eV off on average (16% of their size). That missed our marks, but beat predicting no change between like cases. The others' mean misses were: HISS 0.36 eV (17%), r²SCAN 0.39 eV (18%). At the Si and Ge of a channel, its barriers counted from H₂ in the gas were on average 0.33 eV too low (21%), and its energies to free an H atom 0.48 eV too high (18%). Some of the measured barriers count from H₂ dissolved in the oxide, which could move that first error by 0.1 eV (6%) either way. Those are all in Si, SiGe, SiC or SiO₂, and no other material's, passivant's or step's energy was checked."}, {"for": ["H"], "about": "Plane-wave PAW DFT, with waves that fade out about a cutoff of 510 eV and end at 561, the one k-point (¼, ¼, ¼) and 0.01 eV of Gaussian smearing. A learned potential proposed each route, and r²SCAN and HSE06 each relaxed its ends and its elastic band, unless a member's note says otherwise. The other hybrids are single points on HSE06's path, and the other functionals on r²SCAN's. Each member has its own lowest route, so the partner atoms can differ, as well as what the series changes. A route has a start and an end. Each is this route's own local minimum, with the reactants or the products side by side, and their lowest form can lie well under it. Against 10 measured activation energies of H₂'s reaction with dangling bonds and of the H's loss, with zero-point terms, HSE06 was 0.35 eV off on average (16% of their size). That missed our marks, but beat predicting no change between like cases. The others' mean misses were: HISS 0.36 eV (17%), r²SCAN 0.39 eV (18%). At the Si and Ge of a channel, its barriers counted from H₂ in the gas were on average 0.33 eV too low (21%), and its energies to free an H atom 0.48 eV too high (18%). Some of the measured barriers count from H₂ dissolved in the oxide, which could move that first error by 0.1 eV (6%) either way. Those are all in Si, SiGe, SiC or SiO₂, and no other material's, passivant's or step's energy was checked."}], "members": [{"member": "Cl", "note": "In HSE06 and r²SCAN the step between the relaxed ends differs from its name, as Si91–O291 is bonded at both ends.", "HSE06": -2.68, "HISS": -2.75, "r²SCAN": -2.7, "r²SCAN+rVV10": -2.65, "RPBE": -3.01}, {"member": "F", "HSE06": -1.59, "HISS": -1.63, "r²SCAN": -1.54, "r²SCAN+rVV10": -1.52, "RPBE": -1.82}, {"member": "H", "note": "In HSE06 the molecule starts bonded to Hf140, 1.46 eV under the separated parts, so the barrier from the start includes freeing it from there. In r²SCAN another route's end, with the products placed otherwise, lies 0.77 eV under this one's, so the barrier from there is that much higher. An H lies between its bonds at only one of HSE06's and r²SCAN's tops. So r²SCAN's zero-point terms may not suit the hybrids' barriers, and neither the hybrids' rates nor an isotope ratio is given.", "HSE06": 1.85, "HISS": 1.92, "r²SCAN": 1.83, "r²SCAN+rVV10": 1.84, "RPBE": 1.87}], "agreement": {"margin": 0.05, "all methods": {"on_each_member's_sign": {"agree": 3, "disagree": 0}, "on_each_pair's_order": {"agree": 3, "disagree": 0}}, "HISS against HSE06": {"on_each_member's_sign": {"agree": 3, "disagree": 0}, "on_each_pair's_order": {"agree": 3, "disagree": 0}, "mean_difference": -0.0133, "mean_absolute_difference_as_percent_of_the_mean_size": 2.9, "mean_absolute_difference_in_changes_between_members_as_percent_of_their_mean_size": 3.1}, "r²SCAN against HSE06": {"on_each_member's_sign": {"agree": 3, "disagree": 0}, "on_each_pair's_order": {"agree": 3, "disagree": 0}, "mean_difference": 0.00333, "mean_absolute_difference_as_percent_of_the_mean_size": 1.5, "mean_absolute_difference_in_changes_between_members_as_percent_of_their_mean_size": 1.5}, "r²SCAN+rVV10 against HSE06": {"on_each_member's_sign": {"agree": 3, "disagree": 0}, "on_each_pair's_order": {"agree": 3, "disagree": 0}, "mean_difference": 0.03, "mean_absolute_difference_as_percent_of_the_mean_size": 1.8, "mean_absolute_difference_in_changes_between_members_as_percent_of_their_mean_size": 1.8}, "RPBE against HSE06": {"on_each_member's_sign": {"agree": 3, "disagree": 0}, "on_each_pair's_order": {"agree": 3, "disagree": 0}, "mean_difference": -0.18, "mean_absolute_difference_as_percent_of_the_mean_size": 9.5, "mean_absolute_difference_in_changes_between_members_as_percent_of_their_mean_size": 7.7}}}, {"quantity": "the top's height over the separated reactants, with the site neutral, any molecule in the gas and any carrier at the band edge of Si, in eV", "methods_and_checks": [{"for": ["Cl", "F"], "about": "Plane-wave PAW DFT, with waves that fade out about a cutoff of 510 eV and end at 561, the one k-point (¼, ¼, ¼) and 0.01 eV of Gaussian smearing. A learned potential proposed each route, and r²SCAN and HSE06 each relaxed its ends and its elastic band, unless a member's note says otherwise. The other hybrids are single points on HSE06's path, and the other functionals on r²SCAN's. Each member has its own lowest route, so the partner atoms can differ, as well as what the series changes. A route has a start and an end. Each is this route's own local minimum, with the reactants or the products side by side, and their lowest form can lie well under it. A site alone was relaxed once from the clean stack's structure, with no search for lower forms. Against 10 measured activation energies of H₂'s reaction with dangling bonds and of the H's loss, with zero-point terms, HSE06 was 0.35 eV off on average (16% of their size). That missed our marks, but beat predicting no change between like cases. The others' mean misses were: HISS 0.36 eV (17%), r²SCAN 0.39 eV (18%). At the Si and Ge of a channel, its barriers counted from H₂ in the gas were on average 0.33 eV too low (21%), and its energies to free an H atom 0.48 eV too high (18%). Some of the measured barriers count from H₂ dissolved in the oxide, which could move that first error by 0.1 eV (6%) either way. Those are all in Si, SiGe, SiC or SiO₂, and no other material's, passivant's or step's energy was checked."}, {"for": ["H"], "about": "Plane-wave PAW DFT, with waves that fade out about a cutoff of 510 eV and end at 561, the one k-point (¼, ¼, ¼) and 0.01 eV of Gaussian smearing. A learned potential proposed each route, and r²SCAN and HSE06 each relaxed its ends and its elastic band, unless a member's note says otherwise. The other hybrids are single points on HSE06's path, and the other functionals on r²SCAN's. Each member has its own lowest route, so the partner atoms can differ, as well as what the series changes. A route has a start and an end. Each is this route's own local minimum, with the reactants or the products side by side, and their lowest form can lie well under it. Against 10 measured activation energies of H₂'s reaction with dangling bonds and of the H's loss, with zero-point terms, HSE06 was 0.35 eV off on average (16% of their size). That missed our marks, but beat predicting no change between like cases. The others' mean misses were: HISS 0.36 eV (17%), r²SCAN 0.39 eV (18%). At the Si and Ge of a channel, its barriers counted from H₂ in the gas were on average 0.33 eV too low (21%), and its energies to free an H atom 0.48 eV too high (18%). Some of the measured barriers count from H₂ dissolved in the oxide, which could move that first error by 0.1 eV (6%) either way. Those are all in Si, SiGe, SiC or SiO₂, and no other material's, passivant's or step's energy was checked."}], "members": [{"member": "Cl", "note": "In HSE06 and r²SCAN the step between the relaxed ends differs from its name, as Si91–O291 is bonded at both ends.", "HSE06": 2.37, "HISS": 2.34, "r²SCAN": 2.17, "r²SCAN+rVV10": 1.95, "RPBE": 3.06}, {"member": "F", "HSE06": 2.49, "HISS": 2.56, "r²SCAN": 2.22, "r²SCAN+rVV10": 1.98, "RPBE": 2.89}, {"member": "H", "note": "In HSE06 the molecule starts bonded to Hf140, 1.46 eV under the separated parts, so the barrier from the start includes freeing it from there. In r²SCAN another route's end, with the products placed otherwise, lies 0.77 eV under this one's, so the barrier from there is that much higher. An H lies between its bonds at only one of HSE06's and r²SCAN's tops. So r²SCAN's zero-point terms may not suit the hybrids' barriers, and neither the hybrids' rates nor an isotope ratio is given.", "HSE06": 1.88, "HISS": 2.02, "r²SCAN": 1.63, "r²SCAN+rVV10": 1.39, "RPBE": 2.12}], "agreement": {"margin": 0.05, "all methods": {"on_each_member's_sign": {"agree": 3, "disagree": 0}, "on_each_pair's_order": {"agree": 2, "disagree": 1}}, "HISS against HSE06": {"on_each_member's_sign": {"agree": 3, "disagree": 0}, "on_each_pair's_order": {"agree": 3, "disagree": 0}, "mean_difference": 0.06, "mean_absolute_difference_as_percent_of_the_mean_size": 3.6, "mean_absolute_difference_in_changes_between_members_as_percent_of_their_mean_size": 27.9}, "r²SCAN against HSE06": {"on_each_member's_sign": {"agree": 3, "disagree": 0}, "on_each_pair's_order": {"agree": 2, "disagree": 0, "too_close_to_tell": 1}, "mean_difference": -0.24, "mean_absolute_difference_as_percent_of_the_mean_size": 10.7, "mean_absolute_difference_in_changes_between_members_as_percent_of_their_mean_size": 11.5}, "r²SCAN+rVV10 against HSE06": {"on_each_member's_sign": {"agree": 3, "disagree": 0}, "on_each_pair's_order": {"agree": 2, "disagree": 0, "too_close_to_tell": 1}, "mean_difference": -0.473, "mean_absolute_difference_as_percent_of_the_mean_size": 21.1, "mean_absolute_difference_in_changes_between_members_as_percent_of_their_mean_size": 14.8}, "RPBE against HSE06": {"on_each_member's_sign": {"agree": 3, "disagree": 0}, "on_each_pair's_order": {"agree": 2, "disagree": 1}, "mean_difference": 0.443, "mean_absolute_difference_as_percent_of_the_mean_size": 19.7, "mean_absolute_difference_in_changes_between_members_as_percent_of_their_mean_size": 73.8}}}]}